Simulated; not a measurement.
{"formula": "EuMn2Sb2", "space_group": "P-3m1", "property": "magnetic moments under pressure", "method": {"name": "r²SCAN+rVV10, from cells of slightly less and more volume with the shape and atoms relaxed, at 0 K", "program": "dft", "known_error": "In our tests of r²SCAN on three strongly magnetic metals, the net moment's fall with pressure was within 12% of the measured one in two of them, but three times too small in YFe₂, and in 29 crystals whose d ln m/d ln V was 1 or more, another meta-GGA found no magnetic order in half, and typically differed by a factor of two in the rest."}, "notes": ["The values leave out spin–orbit coupling.", "The remaining notes are on the crystal's structure and ground state.", "r²SCAN can make the volume of a compound of divalent Eu 5% too small.", "r²SCAN+rVV10 can give a metal moments that are too large, or that the real one lacks, and can choose the wrong order.", "r²SCAN's large moments on Mn made several metals' volumes over 5% too large in our tests."], "caution": "The crystal's structure or ground state is in some doubt; see the notes after the results.", "structure": {"cell": {"a": 4.53, "c": 7.508}, "sites": [["Eu", "1a", 0, 0, 0], ["Mn", "2d", "1/3", "2/3", 0.3801], ["Sb", "2d", "1/3", "2/3", 0.741]], "relaxed_in": "r²SCAN+rVV10", "starting_structure": "a measured one from the Crystallography Open Database"}, "values": {"log_moment_slope_with_log_volume": 0.17, "hydrostatic_bulk_modulus_GPa": 47.2}, "ground_state": {"method": "r²SCAN+rVV10", "program": "dft", "energy_above_hull_meV_per_atom": 0, "magnetic_order": "ferrimagnetic", "kind_of_order_is_decided_in_this_method": false}, "notes_on_the_results": {"notes": ["With 2% less and more volume (steps of 0.02 in ln V), and the shape and atoms relaxed, in the same magnetic order, the pressure changes by +0.98 and −0.90 GPa, which is a bulk modulus of 47.2 GPa. Each 1% of volume changes a by 0.31% and c by 0.38%.", "The integral of the spin density's size, which is 3.27 μB per atom, changes by −0.35% when squeezed and by +0.33% when stretched, so d ln m/d ln V is 0.17. The net moment changes by −0.002 and +0.001 μB per formula unit.", "The remaining notes are on the crystal's structure and ground state.", "The magnetic order is undecided, since the lowest states are too close to rank with confidence.", "In its magnetic order, a distortion shifts atoms by up to 0.02 Å, which is averaged out in the structure that is given.", "r²SCAN puts europium's filled 4f states too high, which often closes a gap, and then makes its magnetic order unreliable. In that functional the crystal's electrons nearly fill whole bands, so the real one may well be a semiconductor.", "Spin–orbit coupling takes the ground state's density of states at the Fermi level from 0.12 to 0.34 per eV per atom."]}, "run_times": {"this_property": ["r²SCAN+rVV10 relaxation in a fixed cell, 5 runs (5 atoms, 847 k-points, spin-polarised): from 11 s (1 step) to 34 s (2 steps) on 16 vCPUs, summing to 1.9 min."]}}